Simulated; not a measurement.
{"formula": "La2GeMoO8", "space_group": "I-4", "property": "Seebeck coefficient against doping and temperature", "of": {"carriers": "holes"}, "method": {"name": "Boltzmann equation at a constant relaxation time, on HSE06's bands with spin–orbit coupling, as our own script fitted them to its levels and r²SCAN's", "program": "The DFT code and BoltzTraP2 26.3.1", "known_error": "In our only tests with gaps over 1 eV in r²SCAN, on three oxides and TiCoSb, whose gaps reach 2.2 eV, it fell short of all 14 measured coefficients, typically by a third."}, "notes": ["BoltzTraP2 interpolated the bands from 140 k-points that symmetry leaves distinct, and misses further points near the edges by about 1 meV.", "Each mass is that of one parabolic band with as many holes and the same conductivity or Seebeck coefficient.", "The values without an axis are for grains of all orientations side by side.", "While one sign of carrier conducts, the coefficient depends on how the relaxation time changes with energy, and not on its length. The second set of values has scattering in proportion to the density of states, which in doped crystals missed measurements by more, nearly always falling short, and sometimes had the wrong sign.", "Doping only moves the Fermi level in the static crystal's bands, which is crude at 10²¹ per cm³. Phonon drag and polarons are left out, and whether the crystal can be so doped or so heated isn't calculated.", "The remaining notes are on the crystal's structure and ground state.", "The gap in r²SCAN is typically 20 to 30% too narrow, by our tests."], "caution": "Some of these results are doubtful; see the notes after them.", "structure": {"cell": {"a": 5.292, "c": 11.701}, "sites": [["La", "2a", 0, 0, 0], ["La", "2c", 0, 0.5, 0.25], ["Ge", "2b", 0, 0, 0.5], ["Mo", "2d", 0, 0.5, 0.75], ["O", "8g", 0.14, 0.2511, 0.8292], ["O", "8g", 0.1505, 0.7625, 0.4162]], "relaxed_in": "r²SCAN", "starting_structure": "a guess, made by putting other elements into another crystal's structure, and relaxing or resizing it with learned potentials"}, "values": {"net_doping_per_cm3": [1e+18, 1e+19, 1e+20, 1e+21], "seebeck_coefficient_microvolt_per_K": {"300 K": [771, 573, 375, 181], "600 K": [832, 634, 435, 237], "900 K": [862, 664, 466, 267]}, "seebeck_coefficient_with_scattering_by_density_of_states_microvolt_per_K": {"300 K": [727, 528, 331, 140], "600 K": [812, 613, 415, 221], "900 K": [857, 659, 460, 264]}, "seebeck_coefficient_by_axis_microvolt_per_K": {"a": {"300 K": [769, 570, 372, 178], "600 K": [829, 631, 433, 235], "900 K": [859, 661, 462, 264]}, "c": {"300 K": [777, 579, 381, 188], "600 K": [837, 639, 441, 243], "900 K": [870, 671, 473, 274]}}, "conductivity_over_relaxation_time_1e18_per_ohm_m_s": {"300 K": [0.0059, 0.059, 0.58, 5.2], "600 K": [0.0036, 0.036, 0.36, 3.3], "900 K": [0.0027, 0.027, 0.26, 2.5]}, "conductivity_over_relaxation_time_by_axis_1e18_per_ohm_m_s": {"a": {"300 K": [0.0062, 0.062, 0.62, 5.5], "600 K": [0.0037, 0.037, 0.37, 3.5], "900 K": [0.0027, 0.027, 0.27, 2.6]}, "c": {"300 K": [0.0052, 0.052, 0.52, 4.7], "600 K": [0.0033, 0.033, 0.33, 3.1], "900 K": [0.0025, 0.025, 0.25, 2.4]}}, "fermi_level_below_the_valence_band_top_eV": {"300 K": [-0.18, -0.12, -0.06, 0.01], "600 K": [-0.42, -0.3, -0.18, -0.05], "900 K": [-0.66, -0.48, -0.31, -0.12]}, "conductivity_mass_in_electron_masses": {"300 K": [4.8, 4.8, 4.8, 5.4], "600 K": [7.8, 7.8, 7.9, 8.4], "900 K": [11, 11, 11, 11]}, "seebeck_mass_in_electron_masses": {"300 K": [8.6, 8.6, 8.5, 8.1], "600 K": [6.9, 6.9, 6.8, 6.6], "900 K": [5.8, 5.8, 5.8, 5.6]}, "highest_power_factor_over_relaxation_time_1e10_W_per_m_K2_s": {"300 K": 17, "600 K": 19, "900 K": 18}, "doping_at_that_power_factor_per_cm3": {"300 K": 1e+21, "600 K": 1e+21, "900 K": 1e+21}, "seebeck_coefficient_at_that_power_factor_microvolt_per_K": {"300 K": 184, "600 K": 237, "900 K": 267}, "gap_of_these_bands_eV": 3.92}, "ground_state": {"method": "r²SCAN", "program": "dft", "energy_above_hull_meV_per_atom": 0, "magnetic_order": "none"}, "notes_on_the_results": {"notes": ["The bands are r²SCAN's, corrected by a fit to HSE06's own levels at 38 k-points. Near the edges the fit misses a point that is left out of it by about 3 meV, on average.", "The bands have a gap of 3.92 eV, against a gap of 2.85 eV in r²SCAN with spin–orbit coupling. HSE06 places f bands only roughly, so these results would be unreliable if the narrow f bands of La lay near a band edge, which this calculation doesn't tell.", "Within 0.3 eV of their top, the valence bands have maxima at the zone-boundary point k = (0.5, 0, 0.5) (2 valleys, in one spin–orbit branch), at the zone-boundary point k = (0.5, 0, 0.5) (4 valleys, in one spin–orbit branch), at Γ (one valley, 0.04 eV lower) and at Γ (one valley, 0.07 eV lower). Here k is in the reciprocal axes of the conventional cell. Valleys with a barrier of under 15 meV between them count as one. Where the coupling parts the spins, a valley that is named for a point may lie beside it.", "The highest power factor is sought among the dopings of 10¹⁷ to 10²¹ per cm³ that give the coefficient the carriers' own sign, and leave the Fermi level within 0.5 eV of the gap. At 600 and 900 K it is still rising at one of those limits."]}, "run_times": {"this_property": ["r²SCAN+SOC single point with band energies, 3 runs (12 atoms, 75 k-points): from 10 s (bands at 8 k-points) to 37 s (bands at 141 k-points) on 16 vCPUs (AMD EPYC), summing to 66 s.", "Gaussian-process model of a hybrid's correction to the bands, 3 runs: 1 to 2 s each on 4 vCPUs (Intel Xeon), summing to 4 s.", "HSE06+SOC single point with band energies, 2 runs (12 atoms, 32 k-points, light settings): 93 s (bands at 12 k-points) and 2.3 min (bands at 18 k-points) on 16 vCPUs (AMD EPYC).", "BoltzTraP2, band interpolation and Boltzmann transport (12 atoms, 20 bands, 140 irreducible k-points): 8 s on 4 vCPUs (Intel Xeon).", "BoltzTraP2, band interpolation and search for valleys (12 atoms, 20 bands, 140 irreducible k-points): 3 s on 4 vCPUs (Intel Xeon).", "Together these used 80 vCPU-minutes."]}}